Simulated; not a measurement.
{"material": "amorphous SiO₂/largely crystalline HfO₂ with an oxide layer of 75% B and 25% Ti", "family": "dipole layers between amorphous silica and largely crystalline hafnia", "design": {"dopant": "B", "codopant": "Ti", "share": 25}, "added_cations_1e14_per_cm2": {"B": 5.44, "Ti": 1.81}, "method": "Learned potentials made this structure. NEP89 quenched the two films, and PET-MAD relaxed them, and then, with every mass set to 25 u, melted the middle of the stack at 5000 K, held it at 3200 K for 4.5 ps, cooled it to 1400 K in 9 ps and then to 100 K, and relaxed it. r²SCAN at 500 eV (PAW, Γ point, dipole correction) then relaxed it for up to 12 steps, towards 0.12 eV/Å. Atoms tagged 0 stayed where the potentials put them, and those tagged 2 moved as one body. The undoped stacks' and crystalline oxides' values were calculated beforehand in the DFT code, with the same PAW files. A threshold shift is the vacuum step of a blank, which is the same stack with a layer of HfO₂, less this stack's.", "check_against_measurements": "This method missed its check: for six elements, differences between mean shifts were 0.32 V off, where 0.25 was allowed and predicting no change gives 0.44. That supports a large change's direction, and not its size. The other quantities are unchecked. No measured shift was compared for B. Measured with Ti alone, in other stacks: about +0.25 V for 1 nm of its oxide (Maeng et al., Applied Physics Letters 96, 082905, 2010).", "limits": "There is no silicon channel, gate metal or fixed charge, and the layer was put at the interface by hand. The potentials have no explicit long-range electrostatics. PET-MAD's energies favour large dipoles more than r²SCAN's do, so it probably exaggerates differences between layers. The slab's free faces can set its gap. The melt's height is fixed by an assumed volume for each oxide, which the added thickness mostly repeats.", "note": "This is one small glass. Its step scatters from glass to glass by 0.6 to 1.2 V, depending on the layer, so only the mean of many is a prediction. A state's shares are as the DFT code divides it among the atoms, and another division would give other shares.", "zero_of_the_shifts": "The blank only adds HfO₂ to HfO₂, which should shift nothing, yet its vacuum step lies 0.26 ± 0.05 V from that of the stack with no layer, for an unknown cause. So the zero of these shifts is unsure by about that much, and those from the blank were mostly more negative than the measured ones. This layer's mean shift is negative from the blank and positive from the stack with no layer, so the calculation doesn't show which way it moves a threshold.", "threshold_shift_of_all_cells_V": {"mean": -0.088, "standard_error": 0.072, "cells": 128, "mean_from_the_stack_with_no_layer": 0.177}, "r2SCAN": {"vacuum_step_hafnia_less_silica_eV": -0.561, "slab_gap_eV": 2.921, "highest_filled_state_shares": {"O": 0.96, "Si": 0.0, "Hf": 0.04, "Ti": 0.0, "B": 0.0}, "lowest_empty_state_shares": {"O": 0.2, "Si": 0.0, "Hf": 0.04, "Ti": 0.75, "B": 0.01}, "threshold_shift_V": -1.363, "largest_force_left_eV_per_angstrom": 0.11, "dopants": {"B": {"effective_coordination_number": 3.09, "oxygen_bond_angstrom": 1.387, "share_of_its_oxygens_on_Si": 0.11, "share_of_its_oxygens_on_Hf": 0.78}, "Ti": {"effective_coordination_number": 4.15, "oxygen_bond_angstrom": 1.858, "share_of_its_oxygens_on_Si": 0.33, "share_of_its_oxygens_on_Hf": 0.56}}, "Si_O_Si_bridges": 44, "oxygens_on_one_Si": 8, "O_O_bonds": 0}, "structure_from_the_learned_potentials": {"cell_angstrom": [10.5, 10.5, 29.0], "elements": "O O O O O Si O Si O O O O Si O Si O Si O Si O O O O Si O Si Si Si O Si O O O Si O Si Si O Si Si O O Si O O Si O Si O O O O O O O Si Si O O O O Si O O O O O O Si O O Si O O O O Hf O Hf Hf Hf Hf O O O O O O O Hf O O O O O O Hf O Hf Hf O O O O O O Hf O O O O Hf O Hf O O O Hf O Hf O O O O Hf O O O O O Hf Hf Hf O O Hf Hf O O Hf O Hf Hf Hf O O O O O Ti O O O Ti B O B O O O B B O B B", "tags": "111010001010100110011111111010010001111111010010001100111010000001000010112111222221212221211121221211112122112121212222221122122212111112112112111111111111111111111", "positions_angstrom": [[4.088, 1.92, 10.387], [2.599, 7.812, 10.175], [5.698, 5.985, 11.658], [7.817, 4.798, 8.181], [0.095, 4.332, 12.296], [1.522, 1.25, 6.431], [5.402, 3.393, 7.924], [4.64, 0.647, 6.562], [6.116, 10.141, 13.434], [2.52, 8.545, 5.61], [4.076, 4.762, 9.939], [1.077, 5.396, 6.911], [4.484, 0.498, 9.679], [9.558, 6.74, 8.142], [8.636, 4.002, 7.025], [9.519, 0.967, 9.561], [2.914, 7.77, 11.781], [3.071, 0.876, 6.316], [10.462, 2.067, 8.784], [7.051, 8.277, 11.917], [4.061, 8.714, 12.428], [7.574, 6.735, 9.941], [4.124, 1.217, 12.902], [9.667, 5.514, 11.714], [10.011, 1.754, 12.017], [0.081, 8.423, 12.424], [6.585, 9.852, 11.877], [1.106, 8.886, 6.328], [8.166, 5.766, 12.366], [4.436, 5.568, 5.929], [0.708, 10.421, 5.868], [0.638, 2.94, 9.982], [4.964, 9.688, 5.928], [10.241, 6.297, 6.723], [1.336, 2.779, 5.825], [6.183, 6.615, 18.579], [4.32, 5.188, 11.474], [6.381, 8.143, 19.027], [3.636, 2.358, 11.898], [9.374, 0.544, 11.142], [3.17, 6.178, 12.046], [9.504, 5.04, 10.182], [2.011, 4.146, 6.457], [10.159, 9.657, 11.492], [1.316, 8.785, 7.954], [4.153, 4.334, 8.409], [2.049, 2.584, 12.114], [5.995, 3.208, 6.4], [0.04, 7.7, 5.945], [4.352, 5.691, 7.55], [10.254, 7.007, 11.725], [6.502, 5.976, 15.426], [7.597, 3.036, 6.294], [9.241, 5.176, 6.056], [3.074, 10.199, 9.529], [0.566, 2.915, 11.599], [7.102, 6.722, 11.492], [9.753, 3.099, 7.766], [7.842, 0.308, 11.537], [5.626, 4.54, 5.535], [3.855, 8.33, 7.849], [4.02, 8.399, 6.22], [4.667, 7.1, 5.484], [5.421, 1.825, 5.796], [1.115, 1.322, 7.976], [5.537, 10.212, 10.658], [2.792, 3.655, 7.81], [5.012, 0.698, 8.146], [2.661, 8.774, 8.872], [3.067, 4.83, 5.415], [4.298, 3.799, 12.298], [8.626, 5.834, 9.111], [3.528, 1.026, 17.537], [7.75, 3.753, 16.773], [2.281, 2.008, 23.583], [4.149, 6.069, 15.212], [0.367, 7.177, 15.875], [7.316, 0.172, 17.582], [7.53, 8.406, 23.156], [2.279, 5.819, 22.061], [0.53, 8.407, 23.159], [0.53, 3.155, 23.158], [7.531, 6.932, 21.768], [9.498, 8.714, 19.404], [0.53, 9.657, 21.574], [9.528, 5.703, 19.939], [0.531, 1.684, 21.769], [5.781, 7.26, 23.582], [0.531, 4.407, 21.576], [3.729, 4.648, 19.29], [9.278, 9.7, 23.53], [1.098, 5.261, 15.3], [7.567, 6.02, 18.065], [0.125, 3.84, 17.15], [9.279, 2.008, 23.582], [5.295, 2.945, 18.707], [4.031, 8.405, 23.16], [7.529, 1.683, 21.768], [6.764, 10.121, 15.501], [5.779, 5.819, 22.06], [1.553, 2.951, 15.569], [2.319, 0.418, 19.973], [5.098, 6.49, 17.332], [6.266, 1.705, 15.824], [2.28, 7.259, 23.585], [5.471, 5.731, 19.752], [5.779, 0.57, 22.058], [9.28, 7.258, 23.584], [0.249, 2.074, 19.065], [2.234, 5.881, 19.837], [4.028, 4.405, 21.577], [0.507, 7.116, 19.484], [7.53, 9.656, 21.573], [3.068, 4.418, 15.413], [4.028, 9.655, 21.575], [4.666, 9.753, 15.53], [2.278, 9.7, 23.533], [2.279, 0.57, 22.059], [0.53, 6.933, 21.769], [9.28, 0.571, 22.057], [5.78, 2.01, 23.583], [5.779, 4.451, 23.535], [7.215, 8.193, 15.797], [9.116, 0.689, 19.834], [7.53, 3.155, 23.159], [4.03, 1.683, 21.77], [2.766, 2.906, 19.422], [4.03, 6.932, 21.772], [7.528, 4.406, 21.575], [2.277, 4.45, 23.536], [6.848, 2.194, 17.788], [9.28, 5.82, 22.06], [7.574, 9.613, 19.411], [9.889, 8.926, 16.204], [8.761, 6.292, 15.408], [2.689, 9.89, 16.372], [4.07, 1.302, 19.406], [9.279, 4.449, 23.532], [2.074, 8.03, 16.129], [0.587, 10.224, 19.202], [5.78, 9.701, 23.532], [9.112, 4.834, 18.231], [1.678, 2.451, 17.639], [4.03, 3.155, 23.16], [8.481, 2.854, 18.991], [6.841, 3.35, 14.217], [2.435, 10.364, 14.519], [8.603, 10.308, 14.715], [1.591, 8.601, 18.792], [4.046, 10.085, 13.703], [1.111, 0.442, 17.326], [3.05, 4.295, 17.359], [10.465, 6.41, 17.675], [8.083, 4.384, 15.075], [5.855, 2.765, 14.975], [1.66, 8.319, 12.628], [7.535, 6.915, 15.594], [5.93, 0.508, 19.838], [9.732, 3.76, 14.919], [10.01, 8.451, 13.963], [9.478, 9.331, 14.99], [5.221, 6.218, 15.985], [4.597, 3.214, 15.083], [0.442, 3.954, 15.693], [9.446, 1.948, 19.321]]}, "structure_after_r2SCAN": {"cell_angstrom": [10.5, 10.5, 29.0], "elements": "O O O O O Si O Si O O O O Si O Si O Si O Si O O O O Si O Si Si Si O Si O O O Si O Si Si O Si Si O O Si O O Si O Si O O O O O O O Si Si O O O O Si O O O O O O Si O O Si O O O O Hf O Hf Hf Hf Hf O O O O O O O Hf O O O O O O Hf O Hf Hf O O O O O O Hf O O O O Hf O Hf O O O Hf O Hf O O O O Hf O O O O O Hf Hf Hf O O Hf Hf O O Hf O Hf Hf Hf O O O O O Ti O O O Ti B O B O O O B B O B B", "tags": "111010001010100110011111111010010001111111010010001100111010000001000010112111222221212221211121221211112122112121212222221122122212111112112112111111111111111111111", "positions_angstrom": [[4.106, 1.909, 10.378], [2.597, 7.784, 10.148], [5.69, 5.943, 11.66], [7.817, 4.798, 8.181], [0.118, 4.288, 12.238], [1.522, 1.25, 6.431], [5.402, 3.393, 7.924], [4.64, 0.647, 6.562], [6.092, 10.123, 13.357], [2.52, 8.545, 5.61], [4.08, 4.744, 9.938], [1.077, 5.396, 6.911], [4.478, 0.483, 9.669], [9.558, 6.74, 8.142], [8.636, 4.002, 7.025], [9.489, 0.974, 9.515], [2.892, 7.732, 11.754], [3.071, 0.876, 6.316], [10.462, 2.067, 8.784], [7.036, 8.237, 11.908], [4.04, 8.663, 12.389], [7.57, 6.718, 9.945], [4.139, 1.182, 12.874], [9.66, 5.446, 11.672], [10.012, 1.684, 11.98], [0.043, 8.371, 12.284], [6.572, 9.811, 11.828], [1.106, 8.886, 6.328], [8.164, 5.709, 12.348], [4.436, 5.568, 5.929], [0.708, 10.421, 5.868], [0.658, 2.915, 9.975], [4.964, 9.688, 5.928], [10.241, 6.297, 6.723], [1.336, 2.779, 5.825], [6.139, 6.717, 18.267], [4.305, 5.166, 11.472], [6.29, 8.263, 18.678], [3.631, 2.314, 11.889], [9.363, 0.501, 11.078], [3.136, 6.141, 12.021], [9.464, 4.964, 10.152], [2.011, 4.146, 6.457], [10.162, 9.6, 11.332], [1.316, 8.785, 7.954], [4.153, 4.334, 8.409], [2.041, 2.509, 12.104], [5.995, 3.208, 6.4], [0.04, 7.7, 5.945], [4.352, 5.691, 7.55], [10.23, 6.945, 11.604], [6.45, 6.002, 15.178], [7.597, 3.036, 6.294], [9.241, 5.176, 6.056], [3.058, 10.2, 9.53], [0.565, 2.851, 11.587], [7.094, 6.684, 11.494], [9.753, 3.099, 7.766], [7.837, 0.248, 11.469], [5.626, 4.54, 5.535], [3.855, 8.33, 7.849], [4.02, 8.399, 6.22], [4.667, 7.1, 5.484], [5.421, 1.825, 5.796], [1.115, 1.322, 7.976], [5.528, 10.155, 10.606], [2.792, 3.655, 7.81], [5.012, 0.698, 8.146], [2.661, 8.774, 8.872], [3.067, 4.83, 5.415], [4.228, 3.784, 12.301], [8.626, 5.834, 9.111], [3.479, 1.075, 17.244], [7.645, 3.791, 16.545], [2.297, 2.093, 23.207], [4.113, 6.017, 14.907], [0.36, 7.158, 15.525], [7.429, 0.192, 17.31], [7.546, 8.491, 22.78], [2.295, 5.904, 21.684], [0.546, 8.492, 22.782], [0.546, 3.24, 22.782], [7.546, 7.018, 21.392], [9.518, 8.781, 19.066], [0.545, 9.742, 21.197], [9.553, 5.811, 19.565], [0.547, 1.769, 21.392], [5.797, 7.346, 23.206], [0.547, 4.492, 21.199], [3.754, 4.732, 18.854], [9.294, 9.785, 23.153], [0.985, 5.25, 14.923], [7.539, 6.176, 17.743], [0.05, 3.876, 16.815], [9.295, 2.093, 23.206], [5.239, 3.106, 18.385], [4.047, 8.491, 22.783], [7.545, 1.768, 21.392], [6.754, 10.104, 15.371], [5.795, 5.904, 21.684], [1.444, 2.953, 15.226], [2.315, 0.494, 19.611], [5.012, 6.46, 17.063], [6.189, 1.675, 15.7], [2.296, 7.344, 23.208], [5.478, 5.82, 19.444], [5.795, 0.655, 21.681], [9.296, 7.344, 23.207], [0.262, 2.131, 18.737], [2.266, 6.003, 19.458], [4.044, 4.49, 21.201], [0.574, 7.179, 19.111], [7.545, 9.742, 21.196], [2.97, 4.405, 15.028], [4.044, 9.741, 21.198], [4.621, 9.687, 15.457], [2.293, 9.786, 23.156], [2.295, 0.656, 21.682], [0.546, 7.019, 21.393], [9.296, 0.656, 21.681], [5.796, 2.095, 23.206], [5.795, 4.536, 23.158], [7.217, 8.178, 15.669], [9.116, 0.77, 19.484], [7.546, 3.24, 22.782], [4.046, 1.768, 21.393], [2.74, 3.022, 19.074], [4.045, 7.017, 21.396], [7.544, 4.491, 21.199], [2.293, 4.535, 23.159], [6.814, 2.194, 17.639], [9.296, 5.905, 21.683], [7.633, 9.624, 19.068], [9.94, 8.939, 16.012], [8.716, 6.237, 15.292], [2.611, 9.776, 16.294], [4.036, 1.439, 19.076], [9.295, 4.534, 23.155], [2.088, 7.921, 15.783], [0.569, 10.322, 18.873], [5.796, 9.786, 23.155], [9.085, 4.955, 17.864], [1.647, 2.508, 17.285], [4.046, 3.24, 22.783], [8.508, 2.959, 18.698], [6.665, 3.313, 14.052], [2.388, 10.288, 14.428], [8.57, 10.297, 14.539], [1.61, 8.722, 18.322], [4.002, 10.039, 13.674], [1.065, 0.506, 16.999], [2.949, 4.354, 16.978], [10.521, 6.435, 17.349], [7.945, 4.358, 14.833], [5.721, 2.702, 14.846], [1.608, 8.259, 12.568], [7.508, 6.891, 15.462], [5.992, 0.735, 19.383], [9.592, 3.737, 14.634], [9.901, 8.404, 13.782], [9.446, 9.331, 14.832], [5.157, 6.197, 15.706], [4.448, 3.098, 14.946], [0.33, 3.948, 15.36], [9.458, 2.042, 18.995]]}, "run_times": ["melt and quench of 2 cells with the learned potential PET-MAD, 64 runs (165 atoms): 2,406 to 5,073 s each on 4 vCPUs (AMD EPYC, Intel Xeon).", "r²SCAN relaxation, 128 runs (165 atoms): 118 to 1,093 s each on 16 vCPUs (AMD EPYC, Intel Xeon).", "HSE06 single point, 4 runs (165 atoms): 463 to 652 s each on 16 vCPUs (AMD EPYC, Intel Xeon)."]}